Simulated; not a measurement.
{"formula": "La2RhZn16", "space_group": "R3m", "property": "electric field gradients and quadrupole couplings", "method": {"name": "r²SCAN", "program": "dft", "known_error": "In our tests on 74 crystals, 83 quadrupole couplings of various elements lay typically 10% from the measured ones, and within 25% four times in five, though small ones can be far off."}, "notes": ["The gradients are for atoms at rest. Vzz is the tensor's principal value of largest size. A coupling is the size of eQVzz/h, for the isotope's tabulated quadrupole moment Q (Stone, IAEA, INDC(NDS)-0833, 2021). A site's number counts its element's sites in the structure's order."], "caution": "Some of these results are doubtful; see the notes after them.", "values": {"sites": {"La1": {"Vzz_1e21_V_per_m2": -0.23, "asymmetry": 0.0, "Vzz_axis": "along c (towards a neighbouring Zn)", "isotope": "139La", "quadrupole_coupling_size_MHz": 1.15, "highest_NQR_line_MHz": 0.246}, "La2": {"Vzz_1e21_V_per_m2": -3.55, "asymmetry": 0.0, "Vzz_axis": "along c (towards a neighbouring Rh)", "isotope": "139La", "quadrupole_coupling_size_MHz": 17.7, "highest_NQR_line_MHz": 3.79}, "Rh": {"Vzz_1e21_V_per_m2": 2.16, "asymmetry": 0.0}, "Zn1": {"Vzz_1e21_V_per_m2": -3.61, "asymmetry": 0.0, "isotope": "67Zn", "quadrupole_coupling_size_MHz": 10.7, "highest_NQR_line_MHz": 3.2}, "Zn2": {"Vzz_1e21_V_per_m2": 2.71, "asymmetry": 0.37, "isotope": "67Zn", "quadrupole_coupling_size_MHz": 8.0, "highest_NQR_line_MHz": 2.34}, "Zn3": {"Vzz_1e21_V_per_m2": -3.12, "asymmetry": 0.47, "isotope": "67Zn", "quadrupole_coupling_size_MHz": 9.21, "highest_NQR_line_MHz": 2.66}, "Zn4": {"Vzz_1e21_V_per_m2": 1.49, "asymmetry": 0.24, "isotope": "67Zn", "quadrupole_coupling_size_MHz": 4.39, "highest_NQR_line_MHz": 1.3}, "Zn5": {"Vzz_1e21_V_per_m2": 2.63, "asymmetry": 1.0, "isotope": "67Zn", "quadrupole_coupling_size_MHz": 7.77, "highest_NQR_line_MHz": 2.06}}}, "structure": {"cell": {"a": 9.012, "c": 13.147}, "sites": [["La", "3a", 0, 0, 0], ["La", "3a", 0, 0, 0.3264], ["Rh", "3a", 0, 0, 0.5589], ["Zn", "3a", 0, 0, 0.7581], ["Zn", "9b", 0.1639, 0.8361, 0.4914], ["Zn", "9b", 0.1667, 0.8333, 0.1484], ["Zn", "9b", 0.1694, 0.8306, 0.8388], ["Zn", "18c", 0, 0.2827, 0.6574]], "relaxed_in": "r²SCAN", "starting_structure": "a calculated one from the Alexandria database"}, "ground_state": {"method": "r²SCAN", "program": "dft", "energy_above_hull_meV_per_atom": 9, "magnetic_order": "none"}, "notes_on_the_results": {"notes": ["At La1, a coarser mesh of k-points changes the gradient by 18%.", "At Rh, Zn1, Zn2, Zn3, Zn4 and Zn5, a coarser mesh of k-points may change the gradient by up to a quarter, or by 0.04 × 10²¹ V/m² where it is small.", "Where the asymmetry is near 1, Vzz's sign and axis say little."]}, "run_times": {"this_property": ["r²SCAN single point with electric field gradients, 2 runs (19 atoms): 26 s (400 k-points) and 41 s (720 k-points) on 16 vCPUs (AMD EPYC)."]}}